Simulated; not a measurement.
{"formula": "Sr2Zn3Ga4Sn", "space_group": "P-4m2", "property": "optical response and colour of a metal", "method": {"name": "r²SCAN", "program": "dft", "known_error": "In our tests on 21 metals, its reflectance near 633 nm missed the measured one by 4 percentage points in the median, but by 19 to 28 in copper, TiN and AuAl₂, and in an earlier test by 38 in VN."}, "notes": ["The spectrum is that of independent particles, without local fields or spin–orbit coupling. The free electrons' damping isn't calculated, but taken as 0.1 eV. The transitions between bands are smeared by 0.1 eV, and their lifetimes, which would smooth peaks and dips, are left out.", "A reflectance is a flat surface's at normal incidence, and the colour is that of its mirror reflection in daylight. They and ε are means over polarisations. The film is free-standing and has that mean ε, and the sunlight is AM1.5G. The sphere is far smaller than the wavelength, and a value for a range is a mean over photon energy.", "The lowest plasmon is taken as the first energy at which ε₁ rises through zero with an ε₂ under 2, or under 5 if that zero is sharp. The strongest peak of energy loss can lie far higher. Over 8 eV ε₁ often grazes zero, so the plasmon can be many eV wide, and another zero could have counted. Its energy hasn't been tested against measurement."], "values": {"unscreened_plasma_energy_of_free_electrons_eV": 4.93, "least_unscreened_plasma_energy_over_polarisations_eV": 2.47, "polarisation_of_plasmon_and_onset": "across c", "lowest_plasmon_eV": 12.63, "interband_onset_eV": null, "reflectance_percent": {"450 nm": 60, "550 nm": 58, "633 nm": 54, "650 nm": 54}, "permittivity_at_633_nm": {"ε1": 4.3, "ε2": 24}, "interband_ε2": {"0.5 eV": 44, "0.75 eV": 25, "1 eV": 19, "1.25 eV": 20, "1.5 eV": 23, "2 eV": 25, "3 eV": 20, "5 eV": 5.3}, "colour_CIELAB": {"L*": 81, "a*": -2, "b*": -2, "C*": 3}, "sunlight_absorbed_by_an_opaque_piece_percent": 39, "daylight_through_a_10_nm_film_percent": 17, "width_of_hyperbolic_range_eV": 0.0, "absorption_of_a_small_sphere_in_water_um2_per_um3": {"400 to 700 nm": 11, "700 to 1350 nm": 5.4}, "mean_interband_ε2_from_800_to_2500_nm": 24}, "structure": {"cell": {"a": 4.342, "c": 11.256}, "sites": [["Sr", "2g", 0, 0.5, 0.2608], ["Zn", "1a", 0, 0, 0], ["Zn", "2g", 0, 0.5, 0.6279], ["Ga", "1c", 0.5, 0.5, 0.5], ["Ga", "1d", 0, 0, 0.5], ["Ga", "2g", 0, 0.5, 0.8511], ["Sn", "1b", 0.5, 0.5, 0]], "relaxed_in": "r²SCAN", "starting_structure": "a calculated one from the Alexandria database"}, "ground_state": {"method": "r²SCAN", "program": "dft", "energy_above_hull_meV_per_atom": 47, "magnetic_order": "none"}, "notes_on_the_results": {"notes": ["The free electrons' plasma energy is 4.93 eV (5.8 across c and 2.5 along c). The plasmon is given for light polarised across c, where the crystal conducts best. That polarisation's ε₁ first rises through zero at 1.42 eV, but with an ε₂ of 17 that is too damped to count as a plasmon. The lowest zero that is sharp, or has little loss, is the plasmon at 12.63 eV.", "Up to 8 eV, the mean ε₂ of the transitions between bands has a local peak of 26 at 2.2 eV. For light polarised across c, the ε₂ of the transitions between bands is already over 1 at 0.3 eV, the lowest energy that is looked at, so no onset is given. A clear window, in which it stays under 1 just above the plasmon, is looked for only where the plasmon lies under 5 eV.", "Between 0.5 and 5 eV, a small sphere of it in water absorbs with its most prominent peak at 1.40 eV, where its cross-section for each volume is 6.9 μm² per μm³ and ε is −0.77 + 17i for the polarisation that absorbs most. By 5 eV that cross-section has risen further, to 88. The sphere's plasmon needs ε₁ near −3.5 and a small ε₂.", "From 0.71 eV to 1.41 eV, ε₁ is negative for one polarisation and positive for another, and that is the widest of several such stretches. But to count as hyperbolic it has to be larger in size than ε₂ in both, and no such range is 0.05 eV wide. Within that stretch it comes nearest at 1.08 eV, where ε is −18 + 18i across c and 19 + 24i along c."]}, "run_times": {"this_property": ["r²SCAN single point with independent-particle optics (10 atoms, 294 k-points, 147-point k-mesh for the optics, 133 bands, k·p interpolation between the k-points): 87 s on 4 vCPUs (AMD EPYC)."]}}